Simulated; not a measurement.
{"formula": "Hf2RhGa2", "space_group": "P4/mbm", "property": "plasma frequency and Fermi velocity", "method": {"name": "r²SCAN", "program": "The DFT code and BoltzTraP2 26.3.1", "known_error": "In our tests on 28 metals, its plasma frequencies missed the measured ones by 13% in the median and were mostly too high, most of all in the magnets Fe and FeSn, at 1.7 and 2.6 times the measured."}, "notes": ["BoltzTraP2 interpolated the bands from 308 irreducible k-points. The sums over the Fermi surface are at 300 K, without spin–orbit coupling. The plasma frequency is Drude's, unscreened. All electrons are taken to have one mean free path λ, which isn't calculated. Correlations that make electrons heavier are left out."], "values": {"plasma_frequency_eV": 3.13, "rms_fermi_velocity_1e5_m_per_s": 3.97, "resistivity_times_mean_free_path_1e-16_ohm_m2": 20.7, "lowest_plasma_frequency_eV": 2.69, "highest_plasma_frequency_eV": 3.87, "resistivity_times_mean_free_path_along_best_axis_1e-16_ohm_m2": 14.8, "resistivity_times_mean_free_path_along_worst_axis_1e-16_ohm_m2": 25.7}, "structure": {"cell": {"a": 6.545, "c": 3.996}, "sites": [["Hf", "4g", 0.172, 0.672, 0], ["Rh", "2b", 0, 0, 0.5], ["Ga", "4h", 0.366, 0.866, 0.5]], "relaxed_in": "r²SCAN", "starting_structure": "a calculated one from the Alexandria database"}, "ground_state": {"method": "r²SCAN", "program": "dft", "energy_above_hull_meV_per_atom": 32, "magnetic_order": "none"}, "notes_on_the_results": {"notes": ["The plasma frequency is 2.69 eV in the ab plane and 3.87 along c, with a root mean square of 3.13. On their own k-mesh, these sums have 0.41 states per eV and atom at the Fermi level.", "The resistivity times λ is 25.7 × 10⁻¹⁶ Ω m² in the ab plane and 14.8 along c, with a harmonic mean of 20.7."]}, "run_times": {"this_property": ["r²SCAN single point with band energies (10 atoms, 250 k-points, bands at 54 k-points): 18 s on 4 vCPUs (AMD EPYC).", "r²SCAN single point with band energies, 4 runs (10 atoms, 250 k-points): from 8 s (bands at 130 k-points) to 28 s (bands at 320 k-points) on 16 vCPUs, summing to 63 s.", "BoltzTraP2, band interpolation and Boltzmann transport, 3 runs (10 atoms, 7 bands): from 4 s (54 irreducible k-points) to 5 s (308 irreducible k-points) on 4 vCPUs (AMD EPYC), summing to 13 s.", "Together these used 19 vCPU-minutes."]}}